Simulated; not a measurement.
{"formula": "Na3SbS4", "space_group": "P-42_1c", "property": "optical phonons", "units": {"highest phonon at Γ without LO–TO splitting": "cm⁻¹", "highest phonon at Γ with LO–TO splitting": "cm⁻¹", "TO phonon at Γ": "cm⁻¹", "LO phonon at Γ": "cm⁻¹"}, "notes": ["The starting structure is a measured one from the Crystallography Open Database, with 16 atoms in the primitive cell.", "A method without structure_from relaxed the crystal itself. Its time sums all of its runs on this crystal, with any search of magnetic orders. A method with structure_from starts from that ground state, whose runs its time leaves out, and so does one with relaxed_again_from, which then relaxes the crystal by its own method. Runs on elements and free atoms, which many crystals share, are mostly left out too. Machines differ, so like runs' times can differ severalfold. K-points are counted before symmetry."], "notes_on_several_methods": [{"methods": ["B3LYP", "HSE06", "HSE06+D3", "HSEsol", "PBE0", "r²SCAN0", "r²SCANh"], "note": "The force constants come from a coarser k-mesh than usual, and are corrected by the change that r²SCAN shows between the two."}, {"methods": ["B3LYP in our DFT code, on the structure from B3LYP", "PBE0 in our DFT code, on the structure from PBE0", "r²SCAN0 in our DFT code, on the structure from r²SCAN0", "r²SCANh in our DFT code, on the structure from r²SCANh"], "note": "Those differ slightly, which adds to the error of any difference between the runs, and can by itself fail a check."}], "caution": "Some of these results are doubtful; see the notes after them.", "calculated": {"learned potentials": [{"method": "PET-MAD, harmonic, on a structure that the potential relaxed and DFT didn't", "program": "the learned potential PET-MAD", "relaxed_again_from": "r²SCAN", "calculation": "harmonic phonons in a learned potential", "values": {"highest phonon at Γ without LO–TO splitting": 388}, "vCPU_hours": 0.14, "longest_run": "phonopy, phonon spectrum and thermal properties from given force constants (16 atoms): 2 s on 4 vCPUs (AMD EPYC)"}, {"method": "PET-OMAD, harmonic, on a structure that the potential relaxed and DFT didn't", "program": "the learned potential PET-OMAD", "relaxed_again_from": "r²SCAN", "calculation": "harmonic phonons in a learned potential", "values": {"highest phonon at Γ without LO–TO splitting": 380}, "vCPU_hours": 0.098, "longest_run": "phonopy, phonon spectrum and thermal properties from given force constants (16 atoms): 3 s on 4 vCPUs (AMD EPYC)"}, {"method": "PET-OMat, harmonic, on a structure that the potential relaxed and DFT didn't", "program": "the learned potential PET-OMat", "relaxed_again_from": "r²SCAN", "calculation": "harmonic phonons in a learned potential", "values": {"highest phonon at Γ without LO–TO splitting": 380}, "vCPU_hours": 0.096, "longest_run": "phonopy, phonon spectrum and thermal properties from given force constants (16 atoms): 3 s on 4 vCPUs (AMD EPYC)"}], "the local density approximation": [{"method": "LDA", "program": "our DFT code", "structure_from": "LDA", "calculation": "lattice dynamics at Γ", "values": {"highest phonon at Γ without LO–TO splitting": 384}, "vCPU_hours": 0.11, "longest_run": "Our DFT code, LDA DFPT Γ-point phonons with their ground state (16 atoms, 48 k-points): 25 s on 16 vCPUs (AMD EPYC)"}, {"method": "LDA", "program": "our DFT code", "structure_from": "LDA", "calculation": "the dielectric response", "qualified_as": {"TO phonon at Γ": "the highest polar mode's", "LO phonon at Γ": "the highest of several in any direction"}, "caution": "Some of these results are doubtful; see the notes after them.", "values": {"highest phonon at Γ with LO–TO splitting": 391, "TO phonon at Γ": 384, "LO phonon at Γ": 391}, "vCPU_hours": 0.16, "longest_run": "Our DFT code, LDA DFPT Γ-point phonons, permittivity and Born charges with their ground state (16 atoms, 48 k-points, further k-points of its own for the field's response): 35 s on 16 vCPUs (Intel Xeon)", "notes_on_the_results": {"notes": ["The k-mesh may be coarse for the vibrations. It wasn't refined further, since a small error in their forces would change the static permittivity by under 4%."]}}], "GGAs": [{"method": "AM05", "program": "VASP 6.6.1", "structure_from": "AM05", "calculation": "lattice dynamics at Γ", "values": {"highest phonon at Γ without LO–TO splitting": 381}}, {"method": "BLYP", "program": "our DFT code", "structure_from": "BLYP", "calculation": "lattice dynamics at Γ", "values": {"highest phonon at Γ without LO–TO splitting": 342}, "vCPU_hours": 0.021, "longest_run": "Our DFT code, BLYP DFPT Γ-point phonons with their ground state (8 atoms, 4×4×4 k-mesh): 19 s on 4 vCPUs (AMD EPYC)", "notes_on_the_results": {"notes": ["Its relaxed structure has space group I-42m."]}}, {"method": "BLYP", "program": "our DFT code", "structure_from": "BLYP", "calculation": "the dielectric response", "qualified_as": {"TO phonon at Γ": "the highest polar mode's", "LO phonon at Γ": "the highest of several in any direction"}, "values": {"highest phonon at Γ with LO–TO splitting": 361, "TO phonon at Γ": 342, "LO phonon at Γ": 361}, "vCPU_hours": 0.027, "longest_run": "Our DFT code, BLYP DFPT Γ-point phonons, permittivity and Born charges with their ground state (8 atoms, 4×4×4 k-mesh, further k-points of its own for the field's response): 24 s on 4 vCPUs (AMD EPYC)", "notes_on_the_results": {"notes": ["Its relaxed structure has space group I-42m."]}}, {"method": "PBE", "program": "our DFT code", "structure_from": "PBE", "calculation": "lattice dynamics at Γ", "values": {"highest phonon at Γ without LO–TO splitting": 373}, "vCPU_hours": 0.15, "longest_run": "Our DFT code, PBE DFPT Γ-point phonons with their ground state (16 atoms, 36 k-points): 33 s on 16 vCPUs (AMD EPYC)"}, {"method": "PBE", "program": "our DFT code", "structure_from": "PBE", "calculation": "the dielectric response", "qualified_as": {"TO phonon at Γ": "the highest polar mode's", "LO phonon at Γ": "the highest of several in any direction"}, "values": {"highest phonon at Γ with LO–TO splitting": 381, "TO phonon at Γ": 373, "LO phonon at Γ": 381}, "vCPU_hours": 0.56, "longest_run": "Our DFT code, PBE DFPT Γ-point phonons, permittivity and Born charges with their ground state (16 atoms, 36 k-points, 6×6×6 k-mesh for the field's response in a reduced basis): 2.1 min on 16 vCPUs (AMD EPYC)"}, {"method": "PBEsol", "program": "our DFT code", "structure_from": "PBEsol", "calculation": "lattice dynamics at Γ", "values": {"highest phonon at Γ without LO–TO splitting": 380}, "vCPU_hours": 0.12, "longest_run": "Our DFT code, PBEsol DFPT Γ-point phonons with their ground state (16 atoms, 48 k-points): 27 s on 16 vCPUs (AMD EPYC)"}, {"method": "PBEsol", "program": "our DFT code", "structure_from": "PBEsol", "calculation": "the dielectric response", "qualified_as": {"TO phonon at Γ": "the highest polar mode's", "LO phonon at Γ": "the highest of several in any direction"}, "values": {"highest phonon at Γ with LO–TO splitting": 387, "TO phonon at Γ": 380, "LO phonon at Γ": 387}, "vCPU_hours": 0.23, "longest_run": "Our DFT code, PBEsol DFPT Γ-point phonons with their ground state (16 atoms, 144 k-points): 31 s on 16 vCPUs (AMD EPYC)"}, {"method": "PBEsol, harmonic, on the crystal relaxed again in that", "program": "our DFT code", "relaxed_again_from": "r²SCAN", "calculation": "harmonic phonons", "values": {"highest phonon at Γ without LO–TO splitting": 380, "highest phonon at Γ with LO–TO splitting": 387}, "vCPU_hours": 5.8, "longest_run": "Our DFT code, PBEsol single point (32 atoms, 64 k-points): 48 s on 16 vCPUs (Intel Xeon)"}, {"method": "revPBE", "program": "our DFT code", "structure_from": "revPBE", "calculation": "lattice dynamics at Γ", "values": {"highest phonon at Γ without LO–TO splitting": 370}, "vCPU_hours": 0.16, "longest_run": "Our DFT code, revPBE DFPT Γ-point phonons with their ground state (16 atoms, 36 k-points): 35 s on 16 vCPUs (Intel Xeon)"}, {"method": "revPBE", "program": "our DFT code", "structure_from": "revPBE", "calculation": "the dielectric response", "qualified_as": {"TO phonon at Γ": "the highest polar mode's", "LO phonon at Γ": "the highest of several in any direction"}, "values": {"highest phonon at Γ with LO–TO splitting": 378, "TO phonon at Γ": 370, "LO phonon at Γ": 378}, "vCPU_hours": 0.16, "longest_run": "Our DFT code, revPBE DFPT Γ-point phonons, permittivity and Born charges with their ground state (16 atoms, 36 k-points, further k-points of its own for the field's response): 35 s on 16 vCPUs (AMD EPYC)"}, {"method": "RPBE", "program": "our DFT code", "structure_from": "RPBE", "calculation": "lattice dynamics at Γ", "caution": "Some of these results are doubtful; see the notes after them.", "values": {"highest phonon at Γ without LO–TO splitting": 369}, "vCPU_hours": 0.17, "longest_run": "Our DFT code, RPBE DFPT Γ-point phonons with their ground state (16 atoms, 36 k-points): 38 s on 16 vCPUs (Intel Xeon)", "notes_on_the_results": {"notes": ["The lowest frequency is too near zero to tell whether the crystal would distort, since for such a vibration a real one under 31 cm⁻¹ can't be told from an imaginary one."]}}, {"method": "RPBE", "program": "our DFT code", "structure_from": "RPBE", "calculation": "the dielectric response", "qualified_as": {"TO phonon at Γ": "the highest polar mode's", "LO phonon at Γ": "the highest of several in any direction"}, "values": {"highest phonon at Γ with LO–TO splitting": 377, "TO phonon at Γ": 369, "LO phonon at Γ": 377}, "vCPU_hours": 0.1, "longest_run": "Our DFT code, RPBE DFPT Γ-point phonons, permittivity and Born charges with their ground state (16 atoms, 36 k-points, further k-points of its own for the field's response): 23 s on 16 vCPUs (AMD EPYC)"}], "GGAs with dispersion forces": [{"method": "BEEF-vdW", "program": "VASP 6.6.1", "structure_from": "BEEF-vdW", "calculation": "lattice dynamics at Γ", "caution": "Some of these results are doubtful; see the notes after them.", "values": {"highest phonon at Γ without LO–TO splitting": 373}}, {"method": "optB86b-vdW", "program": "VASP 6.6.1", "structure_from": "optB86b-vdW", "calculation": "lattice dynamics at Γ", "values": {"highest phonon at Γ without LO–TO splitting": 373}}, {"method": "optB88-vdW", "program": "VASP 6.6.1", "structure_from": "optB88-vdW", "calculation": "lattice dynamics at Γ", "values": {"highest phonon at Γ without LO–TO splitting": 368}}, {"method": "PBE+D3", "program": "our DFT code", "structure_from": "PBE+D3", "calculation": "lattice dynamics at Γ", "values": {"highest phonon at Γ without LO–TO splitting": 381}, "vCPU_hours": 0.44, "longest_run": "Our DFT code, PBE+D3 DFPT Γ-point phonons with their ground state (16 atoms, 48 k-points): 1.7 min on 16 vCPUs (Intel Xeon)"}, {"method": "PBE+D3", "program": "our DFT code", "structure_from": "PBE+D3", "calculation": "the dielectric response", "qualified_as": {"TO phonon at Γ": "the highest polar mode's", "LO phonon at Γ": "the highest of several in any direction"}, "caution": "Some of these results are doubtful; see the notes after them.", "values": {"highest phonon at Γ with LO–TO splitting": 389, "TO phonon at Γ": 381, "LO phonon at Γ": 389}, "vCPU_hours": 0.37, "longest_run": "Our DFT code, PBE+D3 DFPT Γ-point phonons, permittivity and Born charges with their ground state (16 atoms, 48 k-points, 4×4×4 k-mesh for the field's response in a reduced basis): 84 s on 16 vCPUs (AMD EPYC)", "notes_on_the_results": {"notes": ["The k-mesh may be coarse for the vibrations. It wasn't refined further, since a small error in their forces would change the static permittivity by under 4%."]}}, {"method": "rev-vdW-DF2", "program": "VASP 6.6.1", "structure_from": "rev-vdW-DF2", "calculation": "lattice dynamics at Γ", "values": {"highest phonon at Γ without LO–TO splitting": 371}}, {"method": "revPBE+D3", "program": "our DFT code", "structure_from": "revPBE+D3", "calculation": "lattice dynamics at Γ", "values": {"highest phonon at Γ without LO–TO splitting": 385}, "vCPU_hours": 0.14, "longest_run": "Our DFT code, revPBE+D3 DFPT Γ-point phonons with their ground state (16 atoms, 48 k-points): 32 s on 16 vCPUs (AMD EPYC)"}, {"method": "revPBE+D3", "program": "our DFT code", "structure_from": "revPBE+D3", "calculation": "the dielectric response", "qualified_as": {"TO phonon at Γ": "the highest polar mode's", "LO phonon at Γ": "the highest of several in any direction"}, "caution": "Some of these results are doubtful; see the notes after them.", "values": {"highest phonon at Γ with LO–TO splitting": 393, "TO phonon at Γ": 385, "LO phonon at Γ": 393}, "vCPU_hours": 0.23, "longest_run": "Our DFT code, revPBE+D3 DFPT Γ-point phonons, permittivity and Born charges with their ground state (16 atoms, 48 k-points, further k-points of its own for the field's response): 52 s on 16 vCPUs (Intel Xeon)", "notes_on_the_results": {"notes": ["The k-mesh may be coarse for the vibrations. It wasn't refined further, since a small error in their forces would change the static permittivity by under 4%."]}}, {"method": "rVV10", "program": "VASP 6.6.1", "structure_from": "rVV10", "calculation": "lattice dynamics at Γ", "values": {"highest phonon at Γ without LO–TO splitting": 363}}, {"method": "vdW-DF-cx", "program": "VASP 6.6.1", "structure_from": "vdW-DF-cx", "calculation": "lattice dynamics at Γ", "values": {"highest phonon at Γ without LO–TO splitting": 375}}, {"method": "vdW-DF2", "program": "VASP 6.6.1", "structure_from": "vdW-DF2", "calculation": "lattice dynamics at Γ", "caution": "Some of these results are doubtful; see the notes after them.", "values": {"highest phonon at Γ without LO–TO splitting": 345}}, {"method": "vdW-DF3-opt2", "program": "VASP 6.6.1", "structure_from": "vdW-DF3-opt2", "calculation": "lattice dynamics at Γ", "values": {"highest phonon at Γ without LO–TO splitting": 373}}], "meta-GGAs": [{"method": "LAK", "program": "VASP 6.6.1", "structure_from": "LAK", "calculation": "lattice dynamics at Γ", "caution": "Some of these results are doubtful; see the notes after them.", "values": {"highest phonon at Γ without LO–TO splitting": 397}}, {"method": "MS2", "program": "VASP 6.6.1", "structure_from": "MS2", "calculation": "lattice dynamics at Γ", "caution": "Some of these results are doubtful; see the notes after them.", "values": {"highest phonon at Γ without LO–TO splitting": 392}}, {"method": "OFR2", "program": "VASP 6.6.1", "structure_from": "OFR2", "calculation": "lattice dynamics at Γ", "values": {"highest phonon at Γ without LO–TO splitting": 384}}, {"method": "r²SCAN", "program": "our DFT code", "structure_from": "r²SCAN", "calculation": "lattice dynamics at Γ", "values": {"highest phonon at Γ without LO–TO splitting": 392}, "vCPU_hours": 0.28, "longest_run": "Our DFT code, r²SCAN DFPT Γ-point phonons with their ground state (16 atoms, 48 k-points): 62 s on 16 vCPUs (Intel Xeon)"}, {"method": "r²SCAN", "program": "our DFT code", "structure_from": "r²SCAN", "calculation": "the dielectric response", "qualified_as": {"TO phonon at Γ": "the highest polar mode's", "LO phonon at Γ": "the highest of several in any direction"}, "values": {"highest phonon at Γ with LO–TO splitting": 402, "TO phonon at Γ": 392, "LO phonon at Γ": 402}, "vCPU_hours": 0.14, "longest_run": "Our DFT code, r²SCAN DFPT Γ-point phonons, permittivity and Born charges with their ground state (16 atoms, 48 k-points, further k-points of its own for the field's response): 31 s on 16 vCPUs (AMD EPYC)"}, {"method": "r²SCAN", "program": "VASP 6.6.1", "structure_from": "r²SCAN", "calculation": "the dielectric response", "qualified_as": {"TO phonon at Γ": "the highest polar mode's", "LO phonon at Γ": "the highest of several in any direction"}, "notes": ["VASP calculated the response to a field from finite fields, and the vibrations at Γ from displacements in r²SCAN, for the crystal as our DFT code relaxed it."], "values": {"highest phonon at Γ with LO–TO splitting": 402, "TO phonon at Γ": 392, "LO phonon at Γ": 402}}, {"method": "r²SCAN+D3", "program": "our DFT code", "structure_from": "r²SCAN+D3", "calculation": "lattice dynamics at Γ", "values": {"highest phonon at Γ without LO–TO splitting": 396}, "vCPU_hours": 0.19, "longest_run": "Our DFT code, r²SCAN+D3 DFPT Γ-point phonons with their ground state (16 atoms, 48 k-points): 43 s on 16 vCPUs (AMD EPYC)"}, {"method": "r²SCAN+D3", "program": "our DFT code", "structure_from": "r²SCAN+D3", "calculation": "the dielectric response", "qualified_as": {"TO phonon at Γ": "the highest polar mode's", "LO phonon at Γ": "the highest of several in any direction"}, "values": {"highest phonon at Γ with LO–TO splitting": 406, "TO phonon at Γ": 396, "LO phonon at Γ": 406}, "vCPU_hours": 0.43, "longest_run": "Our DFT code, r²SCAN+D3 DFPT Γ-point phonons, permittivity and Born charges with their ground state (16 atoms, 48 k-points, further k-points of its own for the field's response): 96 s on 16 vCPUs (Intel Xeon)"}, {"method": "r²SCAN+D4", "program": "our DFT code", "structure_from": "r²SCAN+D4", "calculation": "lattice dynamics at Γ", "values": {"highest phonon at Γ without LO–TO splitting": 394}, "vCPU_hours": 0.32, "longest_run": "Our DFT code, r²SCAN+D4 finite-difference Γ-point phonons with their ground state (16 atoms, 48 k-points): 72 s on 16 vCPUs (AMD EPYC)"}, {"method": "r²SCAN+D4", "program": "our DFT code", "structure_from": "r²SCAN+D4", "calculation": "the dielectric response", "qualified_as": {"TO phonon at Γ": "the highest polar mode's", "LO phonon at Γ": "the highest of several in any direction"}, "values": {"highest phonon at Γ with LO–TO splitting": 404, "TO phonon at Γ": 394, "LO phonon at Γ": 404}, "vCPU_hours": 0.36, "longest_run": "Our DFT code, r²SCAN+D4 finite-difference Γ-point phonons with their ground state (16 atoms, 48 k-points): 72 s on 16 vCPUs (AMD EPYC)"}, {"method": "r²SCAN+rVV10", "program": "our DFT code", "structure_from": "r²SCAN+rVV10", "calculation": "lattice dynamics at Γ", "values": {"highest phonon at Γ without LO–TO splitting": 393}, "vCPU_hours": 0.32, "longest_run": "Our DFT code, r²SCAN+rVV10 finite-difference Γ-point phonons with their ground state (16 atoms, 48 k-points): 72 s on 16 vCPUs (AMD EPYC)"}, {"method": "r²SCAN+rVV10", "program": "our DFT code", "structure_from": "r²SCAN+rVV10", "calculation": "the dielectric response", "qualified_as": {"TO phonon at Γ": "the highest polar mode's", "LO phonon at Γ": "the highest of several in any direction"}, "values": {"highest phonon at Γ with LO–TO splitting": 404, "TO phonon at Γ": 393, "LO phonon at Γ": 404}, "vCPU_hours": 0.42, "longest_run": "Our DFT code, r²SCAN+rVV10 finite-difference Γ-point phonons with their ground state (16 atoms, 48 k-points): 72 s on 16 vCPUs (AMD EPYC)"}, {"method": "r²SCAN, harmonic", "program": "our DFT code", "structure_from": "r²SCAN", "calculation": "harmonic phonons", "values": {"highest phonon at Γ without LO–TO splitting": 392, "highest phonon at Γ with LO–TO splitting": 402}, "vCPU_hours": 8.2, "longest_run": "Our DFT code, r²SCAN single point (32 atoms, 64 k-points): 67 s on 16 vCPUs (AMD EPYC)"}, {"method": "r²SCAN-L", "program": "VASP 6.6.1", "structure_from": "r²SCAN-L", "calculation": "lattice dynamics at Γ", "values": {"highest phonon at Γ without LO–TO splitting": 384}}, {"method": "SCAN", "program": "VASP 6.6.1", "structure_from": "SCAN", "calculation": "lattice dynamics at Γ", "values": {"highest phonon at Γ without LO–TO splitting": 387}}], "hybrid functionals": [{"method": "B3LYP", "program": "our DFT code", "structure_from": "B3LYP", "calculation": "lattice dynamics at Γ", "caution": "Some of these results are doubtful; see the notes after them.", "values": {"highest phonon at Γ without LO–TO splitting": 382}, "vCPU_hours": 10, "longest_run": "Our DFT code, B3LYP DFPT Γ-point phonons with their ground state (16 atoms, 3×3×3 k-mesh): 19 min on 32 vCPUs (AMD EPYC)", "notes_on_the_results": {"notes": ["Its relaxed structure has space group I-42m, to within 0.1 Å.", "The lowest frequency is too near zero to tell whether the crystal would distort, since for such a vibration a real one under 32 cm⁻¹ can't be told from an imaginary one."]}}, {"method": "B3LYP", "program": "our DFT code", "structure_from": "B3LYP", "calculation": "the dielectric response", "qualified_as": {"TO phonon at Γ": "the highest polar mode's", "LO phonon at Γ": "the highest of several in any direction"}, "values": {"highest phonon at Γ with LO–TO splitting": 392, "TO phonon at Γ": 378, "LO phonon at Γ": 392}, "vCPU_hours": 15, "longest_run": "Our DFT code, B3LYP DFPT Γ-point phonons with their ground state (16 atoms, 3×3×3 k-mesh): 19 min on 32 vCPUs (AMD EPYC)", "notes_on_the_results": {"notes": ["Its relaxed structure has space group I-42m, to within 0.1 Å."]}}, {"method": "HSE06", "program": "our DFT code", "structure_from": "HSE06", "calculation": "lattice dynamics at Γ", "values": {"highest phonon at Γ without LO–TO splitting": 402}, "vCPU_hours": 2.2, "longest_run": "Our DFT code, HSE06 DFPT Γ-point phonons with their ground state (16 atoms, 3×3×3 k-mesh): 3.7 min on 32 vCPUs (AMD EPYC)"}, {"method": "HSE06", "program": "our DFT code", "structure_from": "HSE06", "calculation": "the dielectric response", "qualified_as": {"TO phonon at Γ": "the highest polar mode's", "LO phonon at Γ": "the highest of several in any direction"}, "values": {"highest phonon at Γ with LO–TO splitting": 412, "TO phonon at Γ": 402, "LO phonon at Γ": 412}, "vCPU_hours": 11, "longest_run": "Our DFT code, HSE06 DFPT permittivity and Born charges with their ground state (16 atoms, 3×3×3 k-mesh, 6×6×6 k-mesh for the field's response in a reduced basis, 2×2×2 k-mesh for the exact exchange in that response): 17 min on 32 vCPUs (AMD EPYC)"}, {"method": "HSE06+D3", "program": "our DFT code", "structure_from": "HSE06+D3", "calculation": "lattice dynamics at Γ", "values": {"highest phonon at Γ without LO–TO splitting": 412}, "vCPU_hours": 1.5, "longest_run": "Our DFT code, HSE06+D3 DFPT Γ-point phonons with their ground state (16 atoms, 3×3×3 k-mesh): 2.2 min on 32 vCPUs (AMD EPYC)"}, {"method": "HSE06+D3", "program": "our DFT code", "structure_from": "HSE06+D3", "calculation": "the dielectric response", "qualified_as": {"TO phonon at Γ": "the highest polar mode's", "LO phonon at Γ": "the highest of several in any direction"}, "values": {"highest phonon at Γ with LO–TO splitting": 422, "TO phonon at Γ": 412, "LO phonon at Γ": 422}, "vCPU_hours": 8.7, "longest_run": "Our DFT code, HSE06 DFPT permittivity and Born charges with their ground state (16 atoms, 3×3×3 k-mesh, 6×6×6 k-mesh for the field's response in a reduced basis, 2×2×2 k-mesh for the exact exchange in that response): 13 min on 32 vCPUs (AMD EPYC)"}, {"method": "HSEsol", "program": "our DFT code", "structure_from": "HSEsol", "calculation": "lattice dynamics at Γ", "values": {"highest phonon at Γ without LO–TO splitting": 406}, "vCPU_hours": 5.1, "longest_run": "Our DFT code, HSEsol DFPT Γ-point phonons with their ground state (16 atoms, 3×3×3 k-mesh): 8.9 min on 32 vCPUs (AMD EPYC)"}, {"method": "HSEsol", "program": "our DFT code", "structure_from": "HSEsol", "calculation": "the dielectric response", "qualified_as": {"TO phonon at Γ": "the highest polar mode's", "LO phonon at Γ": "the highest of several in any direction"}, "values": {"highest phonon at Γ with LO–TO splitting": 415, "TO phonon at Γ": 406, "LO phonon at Γ": 415}, "vCPU_hours": 14, "longest_run": "Our DFT code, HSEsol DFPT permittivity and Born charges with their ground state (16 atoms, 3×3×3 k-mesh, 6×6×6 k-mesh for the field's response in a reduced basis, 2×2×2 k-mesh for the exact exchange in that response): 15 min on 32 vCPUs (AMD EPYC)"}, {"method": "PBE0", "program": "our DFT code", "structure_from": "PBE0", "calculation": "lattice dynamics at Γ", "values": {"highest phonon at Γ without LO–TO splitting": 403}, "vCPU_hours": 11, "longest_run": "Our DFT code, PBE0 DFPT Γ-point phonons with their ground state (16 atoms, 3×3×3 k-mesh): 20 min on 32 vCPUs (Intel Xeon)"}, {"method": "PBE0", "program": "our DFT code", "structure_from": "PBE0", "calculation": "the dielectric response", "qualified_as": {"TO phonon at Γ": "the highest polar mode's", "LO phonon at Γ": "the highest of several in any direction"}, "values": {"highest phonon at Γ with LO–TO splitting": 414, "TO phonon at Γ": 403, "LO phonon at Γ": 414}, "vCPU_hours": 14, "longest_run": "Our DFT code, PBE0 DFPT Γ-point phonons with their ground state (16 atoms, 3×3×3 k-mesh): 20 min on 32 vCPUs (Intel Xeon)"}, {"method": "r²SCAN0", "program": "our DFT code", "structure_from": "r²SCAN0", "calculation": "lattice dynamics at Γ", "values": {"highest phonon at Γ without LO–TO splitting": 412}, "vCPU_hours": 13, "longest_run": "Our DFT code, r²SCAN0 DFPT Γ-point phonons with their ground state (16 atoms, 3×3×3 k-mesh): 24 min on 32 vCPUs (Intel Xeon)"}, {"method": "r²SCAN0", "program": "our DFT code", "structure_from": "r²SCAN0", "calculation": "the dielectric response", "qualified_as": {"TO phonon at Γ": "the highest polar mode's", "LO phonon at Γ": "the highest of several in any direction"}, "values": {"highest phonon at Γ with LO–TO splitting": 423, "TO phonon at Γ": 412, "LO phonon at Γ": 423}, "vCPU_hours": 19, "longest_run": "Our DFT code, r²SCAN0 DFPT Γ-point phonons with their ground state (16 atoms, 3×3×3 k-mesh): 24 min on 32 vCPUs (Intel Xeon)"}, {"method": "r²SCANh", "program": "our DFT code", "structure_from": "r²SCANh", "calculation": "lattice dynamics at Γ", "values": {"highest phonon at Γ without LO–TO splitting": 400}, "vCPU_hours": 7.3, "longest_run": "Our DFT code, r²SCANh DFPT Γ-point phonons with their ground state (16 atoms, 3×3×3 k-mesh): 13 min on 32 vCPUs (AMD EPYC)"}, {"method": "r²SCANh", "program": "our DFT code", "structure_from": "r²SCANh", "calculation": "the dielectric response", "qualified_as": {"TO phonon at Γ": "the highest polar mode's", "LO phonon at Γ": "the highest of several in any direction"}, "values": {"highest phonon at Γ with LO–TO splitting": 411, "TO phonon at Γ": 400, "LO phonon at Γ": 411}, "vCPU_hours": 9.9, "longest_run": "Our DFT code, r²SCANh DFPT Γ-point phonons with their ground state (16 atoms, 3×3×3 k-mesh): 13 min on 32 vCPUs (AMD EPYC)"}]}, "notes_on_the_results": {"notes_on_several_methods": [{"methods": ["revPBE in our DFT code, on the structure from revPBE", "BEEF-vdW", "vdW-DF2", "LAK", "MS2"], "note": "The lowest frequency is too near zero to tell whether the crystal would distort, since for such a vibration a real one under 20 cm⁻¹ can't be told from an imaginary one."}, {"methods": ["B3LYP in our DFT code, on the structure from B3LYP", "PBE0 in our DFT code, on the structure from PBE0", "r²SCAN0 in our DFT code, on the structure from r²SCAN0", "r²SCANh in our DFT code, on the structure from r²SCANh"], "note": "The field's k-mesh was a little too coarse. So the response is corrected by two thirds of the change that r²SCAN shows from that mesh to a converged one, since HSE06's electronic permittivity changed by about that share in our tests."}]}}